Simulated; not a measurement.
{"material": "amorphous Si₀.₈Al₀.₂O₁.₃₈N₀.₃₅ on monolayer MoS₂", "family": "amorphous insulators on monolayer channels", "design": {"channel": "MoS2", "host": "Si", "guest": "Al", "share": 0.2, "nitrogen": 0.2}, "what": "one periodic stack of amorphous Si₀.₈Al₀.₂O₁.₃₈N₀.₃₅ and monolayer MoS₂, with two interfaces", "formula": "Al10Mo12H8N18O72S24Si40", "method": "A stack is periodic, with one perfect trigonal prismatic sheet of 12 formula units between the two faces of a film of the insulator. The film was melted and quenched alone by the learned potential PET-MAD, with every mass set to 25 u, and four hydrogens on each face, which extra anions balance (two H₂O in an oxide). Restraints kept it within 21 Å, the anions apart, and each hydrogen on an anion near its face. That potential, with D3's dispersion, laid the sheet on the film and set the stack's height. Then r²SCAN+rVV10 relaxed its atoms for up to about eight steps at Γ, and r²SCAN at one other k-point lined up the sheet and the film's middle by the potentials at their atoms. The insulator's edges are medians over 6 cells of the glass alone, which PET-MAD quenched and r²SCAN relaxed. They are from PBE0 with 1/ε∞ of exact exchange, in one snapshot of PET-MAD's zero-point and 300 K vibrations. The sheet is cut from the 2H crystal, as r²SCAN+rVV10 relaxes that. Its edges are the free sheet's in HSE06, each moved as spin–orbit coupling moves r²SCAN's. The code is our DFT code, but for the crystal, the spin–orbit shifts and the glass's ε∞, which are VASP's.", "check_against_measurements": {"summary": "This method failed its check, against 20 barriers for holes by photoemission on MoS₂ and WS₂ of one or more layers. A change of insulator was 1.31 eV off (root mean square), where 0.5 was allowed and predicting no change gives 1.28. The values were 1.0 eV off, and the worst, one each of TiO₂ and ZnO, 2.5 eV. Three changes of channel on silica were 0.95 eV off, against 0.57. Six conduction edges by internal photoemission were from 0.4 eV too low to 1.4 eV too high. These figures are from before hydrogen was tethered to the anions in the melt. The channel's gap, which the barrier for electrons subtracts, is unchecked, as are the density, the permittivity and the bonds.", "properties": {}}, "caveats": ["The barriers rest on the dipoles of the film's faces, which the potential and the assumed amount of hydrogen set, and the standard errors leave that out. The potential feels no long-range field, and nothing keeps a film unpolarised. So a stack's barriers are for the film's middle, between faces whose own can differ by 2 eV. An insulator that is grown on a sheet may meet it quite differently, and its screening of the sheet's gap isn't included.", "A stack has a gap if r²SCAN gives it over 0.3 eV at its one k-point. The others are averaged in, and the mean is unsound if they are the majority.", "By our own rule, a cell is partly crystallised if its cations' strongest Bragg peak is over half a perfect crystal's. Glassy ones have 0.15 to 0.4 of it, and some lie between.", "The hybrid's gaps of these glasses can miss those of real films by about 2 eV either way. Silica's is 9.9 eV against a measured 8.9 (Afanas'ev and Stesmans, 2000).", "The quick quench leaves defects in some films, such as molecules of water, or silicon with under four anions."], "against_photoemission": "This very pair wasn't compared. In the check's SiO₂ on monolayer MoS₂, the insulator's conduction edge over the channel's valence edge is 1.41 eV above one group's measured value. In the check's SiO₂ on multilayer MoS₂, the insulator's conduction edge over the channel's valence edge is 0.97 eV above one group's measured value. Nitrogen moves the valence edge, and this design may miss by another amount.", "this_stack": {"electron_barrier_ev": 2.494, "hole_barrier_ev": 2.898, "r2scan_gap_at_one_k_point_ev": 1.359}, "mean_of_all_stacks": {"electron_barrier_ev": 2.492, "hole_barrier_ev": 2.9, "percent_with_a_gap": 87.5}, "partly_crystallised": false, "strongest_bragg_peak_of_the_cations": 0.201, "closest_pair_across_without_hydrogen": {"atoms": "S–O", "angstrom": 3.05}, "hydrogens_on_no_anion": 0, "oxygens_with_two_or_more_hydrogens": 1, "silicons_with_under_four_anions": 2, "quench_ps": 14.1, "structure_from_learned_potential": {"lattice_angstrom": [[11.0, 0.0, 0.0], [-5.5, 9.526, 0.0], [0.0, 0.0, 25.894]], "sites_fractional": [["Mo", 0.1451, 0.6685, 0.0594], ["S", 0.8102, 0.3342, 0.9999], ["S", 0.8122, 0.3375, 0.1199], ["Mo", 0.31, 0.0002, 0.0595], ["S", 0.979, 0.6677, 0.9989], ["S", 0.9785, 0.6685, 0.1191], ["Mo", 0.1432, 0.1658, 0.0592], ["S", 0.8102, 0.8356, 0.9996], ["S", 0.8122, 0.8341, 0.1198], ["Mo", 0.3106, 0.5018, 0.0596], ["S", 0.9762, 0.1672, 0.9997], ["S", 0.9792, 0.1689, 0.1198], ["Mo", 0.476, 0.8341, 0.0613], ["S", 0.1444, 0.5015, 0.9993], ["S", 0.1446, 0.5022, 0.1196], ["Mo", 0.4779, 0.3337, 0.0592], ["S", 0.1451, 0.0015, 0.9986], ["S", 0.1434, 0.0004, 0.119], ["Mo", 0.644, 0.6682, 0.0598], ["S", 0.3103, 0.334, 0.9997], ["S", 0.3102, 0.3335, 0.1186], ["Mo", 0.8116, 0.0017, 0.0607], ["S", 0.4777, 0.6702, 0.0003], ["S", 0.4773, 0.6669, 0.1203], ["Mo", 0.6439, 0.1695, 0.0608], ["S", 0.3126, 0.8346, 0.9997], ["S", 0.3089, 0.8345, 0.1203], ["Mo", 0.8121, 0.5021, 0.0592], ["S", 0.4781, 0.167, 0.9996], ["S", 0.4748, 0.1673, 0.1196], ["Mo", 0.9788, 0.8346, 0.0589], ["S", 0.6451, 0.5027, 0.9997], ["S", 0.6448, 0.5012, 0.1191], ["Mo", 0.9778, 0.3349, 0.0596], ["S", 0.6428, 0.0017, 0.0026], ["S", 0.645, 0.0028, 0.1211], ["O", 0.1314, 0.8925, 0.3217], ["O", 0.0406, 0.7903, 0.4176], ["Si", 0.9696, 0.0357, 0.7936], ["O", 0.3821, 0.6096, 0.6933], ["O", 0.4017, 0.8355, 0.5712], ["Al", 0.5019, 0.1268, 0.7831], ["O", 0.625, 0.2991, 0.7932], ["O", 0.7806, 0.1816, 0.2338], ["Si", 0.5432, 0.9181, 0.5384], ["Al", 0.8148, 0.6182, 0.2584], ["Si", 0.2389, 0.6294, 0.452], ["N", 0.1269, 0.96, 0.6906], ["Si", 0.2349, 0.1052, 0.7305], ["Si", 0.7092, 0.8834, 0.6173], ["O", 0.9715, 0.6935, 0.6916], ["O", 0.8148, 0.4096, 0.7037], ["Si", 0.4647, 0.2827, 0.6431], ["O", 0.017, 0.2334, 0.2753], ["Si", 0.47, 0.8226, 0.4207], ["O", 0.1927, 0.3679, 0.6851], ["O", 0.6623, 0.878, 0.5587], ["N", 0.3817, 0.6334, 0.4242], ["O", 0.6841, 0.5758, 0.5552], ["O", 0.868, 0.3088, 0.8746], ["O", 0.6798, 0.9814, 0.8924], ["O", 0.4276, 0.4992, 0.8926], ["O", 0.6826, 0.428, 0.3524], ["O", 0.8463, 0.883, 0.7703], ["Si", 0.2171, 0.5218, 0.6725], ["Si", 0.2234, 0.0559, 0.8413], ["Si", 0.089, 0.8747, 0.5452], ["Si", 0.0287, 0.9831, 0.641], ["N", 0.785, 0.278, 0.3143], ["O", 0.0066, 0.9845, 0.2575], ["N", 0.5748, 0.7406, 0.8219], ["Si", 0.9328, 0.4278, 0.4626], ["N", 0.3949, 0.148, 0.3183], ["Si", 0.2383, 0.1951, 0.4428], ["O", 0.8237, 0.6876, 0.3282], ["O", 0.5322, 0.885, 0.4788], ["O", 0.0755, 0.1654, 0.441], ["Si", 0.947, 0.4616, 0.8453], ["Si", 0.5006, 0.565, 0.8352], ["O", 0.5833, 0.231, 0.6303], ["O", 0.0549, 0.9993, 0.8352], ["O", 0.2319, 0.5776, 0.513], ["O", 0.8235, 0.3573, 0.4161], ["O", 0.2673, 0.187, 0.5038], ["Si", 0.9387, 0.3867, 0.7283], ["O", 0.8699, 0.5315, 0.6099], ["Si", 0.6739, 0.1596, 0.6054], ["O", 0.2352, 0.574, 0.61], ["Si", 0.5202, 0.594, 0.683], ["Si", 0.666, 0.4156, 0.8368], ["N", 0.6655, 0.0089, 0.6434], ["Si", 0.0592, 0.2208, 0.7024], ["Al", 0.8831, 0.7796, 0.4484], ["O", 0.8418, 0.2547, 0.5979], ["O", 0.3697, 0.2173, 0.6946], ["O", 0.5955, 0.7077, 0.6311], ["O", 0.6284, 0.8902, 0.7371], ["O", 0.955, 0.3044, 0.4912], ["Si", 0.2621, 0.4927, 0.5577], ["Si", 0.8563, 0.1814, 0.295], ["Si", 0.1336, 0.8077, 0.708], ["O", 0.5894, 0.3299, 0.8893], ["O", 0.2495, 0.797, 0.6705], ["O", 0.7598, 0.6138, 0.4273], ["N", 0.2571, 0.0061, 0.2256], ["O", 0.889, 0.5015, 0.5051], ["N", 0.5242, 0.465, 0.6468], ["O", 0.8114, 0.0994, 0.4273], ["O", 0.1499, 0.3546, 0.8821], ["O", 0.6286, 0.6559, 0.7298], ["Al", 0.538, 0.8759, 0.8473], ["O", 0.5864, 0.0465, 0.8218], ["Si", 0.9363, 0.1475, 0.4674], ["O", 0.4271, 0.5378, 0.5575], ["O", 0.2016, 0.9182, 0.5], ["Si", 0.6779, 0.7904, 0.7682], ["N", 0.8474, 0.043, 0.3278], ["Si", 0.5621, 0.5617, 0.5899], ["O", 0.0805, 0.5286, 0.4338], ["N", 0.2959, 0.8023, 0.43], ["N", 0.2508, 0.0553, 0.4133], ["O", 0.3534, 0.4426, 0.8068], ["O", 0.9608, 0.5557, 0.3442], ["Al", 0.7679, 0.1394, 0.8506], ["Si", 0.2179, 0.1924, 0.5613], ["N", 0.5896, 0.8829, 0.3765], ["O", 0.552, 0.5774, 0.365], ["O", 0.9206, 0.2326, 0.7159], ["O", 0.9125, 0.0837, 0.525], ["N", 0.3441, 0.3519, 0.4191], ["O", 0.8336, 0.5137, 0.8425], ["N", 0.3146, 0.0869, 0.7838], ["Al", 0.2493, 0.7571, 0.6054], ["O", 0.9306, 0.7743, 0.5173], ["O", 0.6045, 0.0849, 0.551], ["O", 0.0281, 0.1288, 0.6507], ["O", 0.2281, 0.9275, 0.8688], ["O", 0.5551, 0.1902, 0.2358], ["N", 0.0635, 0.5112, 0.6875], ["Si", 0.3927, 0.1383, 0.2555], ["Si", 0.1037, 0.9078, 0.2543], ["Si", 0.0109, 0.0917, 0.301], ["O", 0.4, 0.3048, 0.2332], ["N", 0.1584, 0.3162, 0.5654], ["Si", 0.2923, 0.3603, 0.8635], ["O", 0.6238, 0.5328, 0.8227], ["O", 0.3537, 0.7771, 0.8548], ["Al", 0.8515, 0.5922, 0.5502], ["Si", 0.2104, 0.8962, 0.4389], ["O", 0.9893, 0.7443, 0.2431], ["Si", 0.2461, 0.0678, 0.3476], ["Al", 1.0, 0.7287, 0.3509], ["N", 0.1055, 0.0139, 0.5805], ["O", 0.8384, 0.8872, 0.4149], ["Si", 0.9257, 0.5425, 0.6666], ["Al", 0.9637, 0.2414, 0.5584], ["O", 0.8529, 0.8843, 0.6333], ["O", 0.973, 0.4178, 0.7875], ["Si", 0.7128, 0.2883, 0.256], ["N", 0.1031, 0.1466, 0.7505], ["Si", 0.6983, 0.5768, 0.3697], ["O", 0.2845, 0.2098, 0.8704], ["O", 0.7824, 0.449, 0.2409], ["O", 0.1039, 0.7609, 0.5798], ["O", 0.532, 0.0718, 0.7223], ["Al", 0.1863, 0.7723, 0.8349], ["Si", 0.7601, 0.9657, 0.3864], ["O", 0.651, 0.5951, 0.2409], ["Si", 0.82, 0.4078, 0.3579], ["O", 0.3614, 0.2415, 0.5942], ["O", 0.1626, 0.7876, 0.7679], ["O", 0.8869, 0.108, 0.8175], ["O", 0.0896, 0.602, 0.8613], ["Si", 0.6083, 0.9952, 0.7028], ["Si", 0.4193, 0.5119, 0.4043], ["O", 0.1384, 0.1298, 0.3392], ["H", 0.7487, 0.1188, 0.2042], ["H", 0.4854, 0.3969, 0.239], ["H", 0.6264, 0.6632, 0.2523], ["H", 0.3632, 0.3061, 0.1989], ["H", 0.3169, 0.6812, 0.8665], ["H", 0.0586, 0.2779, 0.8732], ["H", 0.5836, 0.3822, 0.9181], ["H", 0.7263, 0.9472, 0.9146]]}, "structure_after_r2scan": {"lattice_angstrom": [[11.0, 0.0, 0.0], [-5.5, 9.526, 0.0], [0.0, 0.0, 25.894]], "sites_fractional": [["Mo", 0.0745, 0.6358, 0.0596], ["S", 0.7417, 0.3021, 0.9991], ["S", 0.7421, 0.3036, 0.1196], ["Mo", 0.241, 0.969, 0.0593], ["S", 0.9085, 0.6356, 0.9987], ["S", 0.9072, 0.6363, 0.1194], ["Mo", 0.0746, 0.1348, 0.0592], ["S", 0.7405, 0.8029, 0.9985], ["S", 0.7415, 0.803, 0.1194], ["Mo", 0.2412, 0.4695, 0.0597], ["S", 0.9084, 0.1361, 0.9989], ["S", 0.9083, 0.1353, 0.1194], ["Mo", 0.4064, 0.8022, 0.0607], ["S", 0.0751, 0.4697, 0.9991], ["S", 0.0743, 0.4692, 0.12], ["Mo", 0.408, 0.3019, 0.059], ["S", 0.0751, 0.9692, 0.9984], ["S", 0.0741, 0.968, 0.1195], ["Mo", 0.5741, 0.6365, 0.0592], ["S", 0.2412, 0.3028, 0.9992], ["S", 0.2415, 0.3015, 0.1197], ["Mo", 0.741, 0.9693, 0.0592], ["S", 0.4066, 0.6374, 0.9996], ["S", 0.408, 0.6353, 0.1203], ["Mo", 0.5745, 0.1368, 0.0596], ["S", 0.2414, 0.8019, 0.9994], ["S", 0.2394, 0.8029, 0.1205], ["Mo", 0.7418, 0.4693, 0.0592], ["S", 0.408, 0.1354, 0.9986], ["S", 0.4074, 0.1357, 0.1193], ["Mo", 0.9079, 0.8027, 0.0587], ["S", 0.575, 0.4698, 0.9994], ["S", 0.5749, 0.4693, 0.1192], ["Mo", 0.9085, 0.3028, 0.0593], ["S", 0.5712, 0.9681, 0.0004], ["S", 0.5757, 0.9707, 0.1205], ["O", 0.144, 0.8971, 0.3215], ["O", 0.0556, 0.7954, 0.4174], ["Si", 0.9902, 0.0471, 0.794], ["O", 0.4012, 0.6194, 0.6937], ["O", 0.4228, 0.8467, 0.573], ["Al", 0.5226, 0.1381, 0.7837], ["O", 0.6432, 0.3111, 0.7938], ["O", 0.7925, 0.1853, 0.2336], ["Si", 0.5621, 0.9263, 0.5386], ["Al", 0.8266, 0.6232, 0.2579], ["Si", 0.255, 0.6372, 0.4522], ["N", 0.1461, 0.9691, 0.6913], ["Si", 0.2549, 0.1149, 0.7306], ["Si", 0.729, 0.8928, 0.6173], ["O", 0.9901, 0.7028, 0.6927], ["O", 0.8341, 0.4189, 0.7052], ["Si", 0.4835, 0.292, 0.6427], ["O", 0.0298, 0.2379, 0.2742], ["Si", 0.4857, 0.83, 0.4209], ["O", 0.2114, 0.3778, 0.6851], ["O", 0.6808, 0.8852, 0.5588], ["N", 0.3972, 0.6404, 0.4241], ["O", 0.7035, 0.5869, 0.5556], ["O", 0.8854, 0.3202, 0.876], ["O", 0.7005, 0.9919, 0.8939], ["O", 0.4384, 0.5086, 0.8913], ["O", 0.6958, 0.4324, 0.3532], ["O", 0.864, 0.8977, 0.7698], ["Si", 0.236, 0.5321, 0.6729], ["Si", 0.2432, 0.0655, 0.8411], ["Si", 0.1072, 0.8834, 0.5452], ["Si", 0.0482, 0.9919, 0.6415], ["N", 0.7984, 0.2828, 0.3142], ["O", 0.0189, 0.9875, 0.2574], ["N", 0.5937, 0.752, 0.8225], ["Si", 0.9491, 0.4349, 0.4628], ["N", 0.4118, 0.1444, 0.3178], ["Si", 0.2536, 0.202, 0.4421], ["O", 0.8372, 0.6911, 0.3282], ["O", 0.5473, 0.8887, 0.4794], ["O", 0.0907, 0.1718, 0.4402], ["Si", 0.9673, 0.4717, 0.8459], ["Si", 0.5197, 0.576, 0.8352], ["O", 0.6015, 0.2396, 0.6295], ["O", 0.0741, 0.0051, 0.8343], ["O", 0.2494, 0.5867, 0.5135], ["O", 0.8387, 0.3632, 0.4167], ["O", 0.283, 0.1947, 0.5032], ["Si", 0.9586, 0.3963, 0.7293], ["O", 0.887, 0.5413, 0.6111], ["Si", 0.6935, 0.1695, 0.6048], ["O", 0.2535, 0.5833, 0.6104], ["Si", 0.5393, 0.6035, 0.6836], ["Si", 0.6866, 0.4277, 0.8375], ["N", 0.6865, 0.0194, 0.6433], ["Si", 0.0788, 0.2306, 0.7028], ["Al", 0.8989, 0.7852, 0.4485], ["O", 0.8615, 0.2651, 0.5979], ["O", 0.3887, 0.2253, 0.6941], ["O", 0.6146, 0.7176, 0.6318], ["O", 0.6439, 0.8989, 0.7375], ["O", 0.9718, 0.3116, 0.4912], ["Si", 0.2807, 0.5024, 0.5581], ["Si", 0.8696, 0.1856, 0.2947], ["Si", 0.1526, 0.8168, 0.7089], ["O", 0.6101, 0.3424, 0.8901], ["O", 0.2678, 0.8048, 0.6714], ["O", 0.7759, 0.6186, 0.428], ["N", 0.2673, 0.0054, 0.2245], ["O", 0.9085, 0.5098, 0.5059], ["N", 0.5431, 0.4744, 0.6471], ["O", 0.8264, 0.1048, 0.4279], ["O", 0.1619, 0.3599, 0.8745], ["O", 0.6477, 0.6661, 0.7306], ["Al", 0.5581, 0.8876, 0.8488], ["O", 0.6083, 0.0584, 0.8229], ["Si", 0.9524, 0.1542, 0.4674], ["O", 0.4462, 0.5491, 0.5579], ["O", 0.2183, 0.9262, 0.4996], ["Si", 0.6957, 0.801, 0.7686], ["N", 0.8634, 0.0494, 0.3283], ["Si", 0.5806, 0.5712, 0.5902], ["O", 0.0971, 0.535, 0.434], ["N", 0.3115, 0.8093, 0.4303], ["N", 0.2634, 0.0609, 0.4127], ["O", 0.3781, 0.4516, 0.8042], ["O", 0.9746, 0.5599, 0.3446], ["Al", 0.7893, 0.15, 0.8528], ["Si", 0.2365, 0.2015, 0.561], ["N", 0.604, 0.8951, 0.3762], ["O", 0.5694, 0.5863, 0.3658], ["O", 0.94, 0.2418, 0.7166], ["O", 0.932, 0.0923, 0.5254], ["N", 0.36, 0.3582, 0.4178], ["O", 0.8546, 0.5245, 0.8418], ["N", 0.335, 0.0972, 0.7839], ["Al", 0.2688, 0.7675, 0.606], ["O", 0.9486, 0.7823, 0.5175], ["O", 0.6257, 0.094, 0.5503], ["O", 0.0475, 0.1374, 0.6514], ["O", 0.2491, 0.9388, 0.8694], ["O", 0.5666, 0.1908, 0.2339], ["N", 0.0821, 0.5205, 0.6883], ["Si", 0.4038, 0.134, 0.2549], ["Si", 0.1152, 0.9099, 0.2541], ["Si", 0.0258, 0.0973, 0.3004], ["O", 0.4047, 0.3, 0.2328], ["N", 0.1777, 0.3259, 0.5656], ["Si", 0.309, 0.3695, 0.8604], ["O", 0.6463, 0.5472, 0.8252], ["O", 0.3739, 0.7886, 0.8567], ["Al", 0.8699, 0.6006, 0.5508], ["Si", 0.2254, 0.9029, 0.4384], ["O", 0.0019, 0.7461, 0.2436], ["Si", 0.2617, 0.0726, 0.3468], ["Al", 0.0141, 0.7332, 0.3503], ["N", 0.1255, 0.0232, 0.581], ["O", 0.8514, 0.8912, 0.4152], ["Si", 0.9439, 0.5516, 0.6677], ["Al", 0.9827, 0.2506, 0.5583], ["O", 0.8721, 0.8924, 0.6333], ["O", 0.9942, 0.4255, 0.7887], ["Si", 0.7223, 0.2907, 0.2561], ["N", 0.1234, 0.1571, 0.751], ["Si", 0.7138, 0.5822, 0.3705], ["O", 0.3024, 0.2202, 0.8694], ["O", 0.7886, 0.4513, 0.2415], ["O", 0.123, 0.7706, 0.5804], ["O", 0.5541, 0.0841, 0.7229], ["Al", 0.2068, 0.7827, 0.8359], ["Si", 0.774, 0.9711, 0.3867], ["O", 0.6703, 0.6105, 0.2372], ["Si", 0.8335, 0.4124, 0.3583], ["O", 0.3816, 0.2521, 0.5934], ["O", 0.1825, 0.7969, 0.7689], ["O", 0.9132, 0.1227, 0.8206], ["O", 0.1094, 0.6124, 0.8622], ["Si", 0.6281, 0.0058, 0.7027], ["Si", 0.4351, 0.5191, 0.4042], ["O", 0.1582, 0.139, 0.3369], ["H", 0.7449, 0.1114, 0.2083], ["H", 0.4897, 0.3929, 0.2343], ["H", 0.6478, 0.6802, 0.2484], ["H", 0.3479, 0.2947, 0.2033], ["H", 0.3361, 0.6943, 0.8704], ["H", 0.0752, 0.28, 0.8626], ["H", 0.5989, 0.3931, 0.9184], ["H", 0.746, 0.9568, 0.9163]]}, "definitions": "The barrier for holes is the channel's valence edge less the insulator's, and that for electrons is the insulator's conduction edge less the channel's. By our own rule, the glass's valence edge passes over one filled level for every 20 anions, which in oxides usually puts it 0.2 to 0.7 eV under the highest, and with nitrogen can put it further. Its conduction edge passes over up to as many empty levels that are spread over fewer than ten atoms.", "run_times": ["r²SCAN and HSE06 on the channel in our DFT code, 2 runs (3 to 12 atoms): 8 to 30 s each on 16 vCPUs (AMD EPYC, Intel Xeon).", "melt, quench and vibrations of the glass with PET-MAD, 6 runs (120 atoms): 2,501 to 3,074 s each on 4 vCPUs (AMD EPYC).", "r²SCAN relaxation of the glass in our DFT code, 6 runs (120 atoms): 108 to 483 s each on 16 vCPUs (AMD EPYC, Intel Xeon).", "levels of the glass in our DFT code, once with HSE06 and twice with dielectric-dependent PBE0, 6 runs (120 atoms): 172 to 740 s each on 16 vCPUs (AMD EPYC, Intel Xeon).", "melt and quench of the film with PET-MAD, 16 runs (148 atoms): 1,527 to 3,148 s each on 4 vCPUs (AMD EPYC, Intel Xeon).", "relaxation of the sheet on the film with PET-MAD and D3, 16 runs (184 atoms): 386 to 922 s each on 4 vCPUs (AMD EPYC, Intel Xeon).", "r²SCAN+rVV10 relaxation of the stack in our DFT code, 16 runs (184 atoms): 56 to 193 s each on 16 vCPUs (AMD EPYC, Intel Xeon)."]}